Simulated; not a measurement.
{"formula": "SrYAgSeS2", "space_group": "Cmcm", "property": "infrared spectrum", "method": {"name": "r²SCAN, from the harmonic vibrations at Γ and the Born charges", "program": "dft", "known_error": "In our tests of r²SCAN on 200 measured infrared and Raman lines of 41 crystals, half of the frequencies were within 1.6% and nine in ten within 7%, soft ones worst, but no intensity was compared with a measurement."}, "notes": ["By symmetry, the optical modes are 5Ag + 4B1g + B2g + 5B3g, seen in Raman spectra alone; 6B1u + 6B2u + 4B3u, seen in infrared spectra alone; and 2Au, seen in neither.", "Only a few kinds of bond are examined in naming a mode's motion, so it may also stretch others.", "The lines are at their harmonic, transverse frequencies. Stability away from Γ wasn't calculated. Intensities are areas, averaged over directions and for a mole of the formula as it's written. A relative one has the largest as 100, and is null where symmetry forbids the line. Brackets give the direction of the field that is absorbed. Only the main shares of the kinetic energy are given.", "The remaining notes are on the crystal's structure and ground state.", "r²SCAN puts Cu's and Ag's filled d levels too high, so such a compound's gap is typically 0.6 to 1.1 eV too narrow, and can close."], "structure": {"cell": {"a": 4.06, "b": 13.579, "c": 10.621}, "sites": [["Ag", "4c", 0, 0.4747, 0.25], ["Sr", "4c", 0, 0.765, 0.25], ["Y", "4a", 0, 0, 0], ["Se", "4c", 0, 0.0961, 0.25], ["S", "8f", 0, 0.3667, 0.0605]], "relaxed_in": "r²SCAN", "starting_structure": "a calculated one from the Open Quantum Materials Database"}, "values": {"infrared_active_lines": 16, "strongest_line_cm-1": 161, "its_intensity_km_per_mol": 787, "total_intensity_km_per_mol": 1987, "highest_polar_longitudinal_frequency_cm-1": 287, "lines": [{"frequency_cm-1": 34, "symmetry": "B1u (∥ c)", "relative_intensity": 3, "raman_active": false, "kinetic_energy": "Sr 57%, Y 21%"}, {"frequency_cm-1": 49, "symmetry": "B1g", "relative_intensity": null, "raman_active": true, "kinetic_energy": "Ag 58%, Se 21%, Sr 21%"}, {"frequency_cm-1": 53, "symmetry": "Ag", "relative_intensity": null, "raman_active": true, "kinetic_energy": "Ag 55%, Sr 21%, Se 19%"}, {"frequency_cm-1": 63, "symmetry": "B3g", "relative_intensity": null, "raman_active": true, "kinetic_energy": "Sr 63%, Ag 25%"}, {"frequency_cm-1": 71, "symmetry": "B3u (∥ a)", "relative_intensity": 0, "raman_active": false, "kinetic_energy": "Ag 47%, Y 29%, S 20%"}, {"frequency_cm-1": 72, "symmetry": "Au", "relative_intensity": null, "raman_active": false, "kinetic_energy": "Y 68%, S 32%"}, {"frequency_cm-1": 82, "symmetry": "B3g", "relative_intensity": null, "raman_active": true, "kinetic_energy": "Ag 58%, Sr 32%"}, {"frequency_cm-1": 88, "symmetry": "B1u (∥ c)", "relative_intensity": 1, "raman_active": false, "kinetic_energy": "Ag 48%, Se 40%"}, {"frequency_cm-1": 94, "symmetry": "B1g", "relative_intensity": null, "raman_active": true, "kinetic_energy": "Sr 72%, Ag 25%"}, {"frequency_cm-1": 95, "symmetry": "B2u (∥ b)", "relative_intensity": 0, "raman_active": false, "kinetic_energy": "Ag 54%, Y 27%"}, {"frequency_cm-1": 98, "symmetry": "B3u (∥ a)", "relative_intensity": 0, "raman_active": false, "kinetic_energy": "Sr 71%, Y 17%"}, {"frequency_cm-1": 101, "symmetry": "B1u (∥ c)", "relative_intensity": 19, "raman_active": false, "kinetic_energy": "Y 43%, S 33%, Sr 21%"}, {"frequency_cm-1": 120, "symmetry": "Ag", "relative_intensity": null, "raman_active": true, "kinetic_energy": "Sr 73%, Ag 25%"}, {"frequency_cm-1": 132, "symmetry": "B2u (∥ b)", "relative_intensity": 26, "raman_active": false, "kinetic_energy": "Sr 72%, S 16%"}, {"frequency_cm-1": 133, "symmetry": "B3g", "relative_intensity": null, "raman_active": true, "kinetic_energy": "Se 91%"}, {"frequency_cm-1": 139, "symmetry": "B1u (∥ c)", "relative_intensity": 27, "raman_active": false, "kinetic_energy": "Y 61%, Se 31%"}, {"frequency_cm-1": 147, "symmetry": "B2u (∥ b)", "relative_intensity": 1, "raman_active": false, "kinetic_energy": "Y 84%"}, {"frequency_cm-1": 160, "symmetry": "Au", "relative_intensity": null, "raman_active": false, "kinetic_energy": "S 68%, Y 32%"}, {"frequency_cm-1": 161, "symmetry": "B3u (∥ a)", "relative_intensity": 100, "raman_active": false, "kinetic_energy": "S 45%, Y 30%, Se 16%"}, {"frequency_cm-1": 172, "symmetry": "B1g", "relative_intensity": null, "raman_active": true, "kinetic_energy": "Se 62%, S 20%", "motion": "stretches Ag–Se"}, {"frequency_cm-1": 175, "symmetry": "Ag", "relative_intensity": null, "raman_active": true, "kinetic_energy": "Se 77%", "motion": "stretches Ag–Se"}, {"frequency_cm-1": 179, "symmetry": "B2g", "relative_intensity": null, "raman_active": true, "kinetic_energy": "S 100%"}, {"frequency_cm-1": 180, "symmetry": "B3u (∥ a)", "relative_intensity": 3, "raman_active": false, "kinetic_energy": "Se 62%, S 19%", "motion": "stretches Ag–Se"}, {"frequency_cm-1": 182, "symmetry": "B2u (∥ b)", "relative_intensity": 9, "raman_active": false, "kinetic_energy": "Se 76%", "motion": "stretches Ag–Se"}, {"frequency_cm-1": 185, "symmetry": "B1g", "relative_intensity": null, "raman_active": true, "kinetic_energy": "S 77%, Se 16%"}, {"frequency_cm-1": 198, "symmetry": "B1u (∥ c)", "relative_intensity": 26, "raman_active": false, "kinetic_energy": "S 56%, Y 40%"}, {"frequency_cm-1": 222, "symmetry": "B3g", "relative_intensity": null, "raman_active": true, "kinetic_energy": "S 90%"}, {"frequency_cm-1": 240, "symmetry": "B2u (∥ b)", "relative_intensity": 28, "raman_active": false, "kinetic_energy": "S 57%, Y 40%"}, {"frequency_cm-1": 240, "symmetry": "Ag", "relative_intensity": null, "raman_active": true, "kinetic_energy": "S 97%"}, {"frequency_cm-1": 256, "symmetry": "B1u (∥ c)", "relative_intensity": 5, "raman_active": false, "kinetic_energy": "S 79%", "motion": "stretches Ag–S"}, {"frequency_cm-1": 270, "symmetry": "B3g", "relative_intensity": null, "raman_active": true, "kinetic_energy": "S 89%", "motion": "stretches Ag–S"}, {"frequency_cm-1": 272, "symmetry": "Ag", "relative_intensity": null, "raman_active": true, "kinetic_energy": "S 93%", "motion": "stretches Ag–S"}, {"frequency_cm-1": 277, "symmetry": "B2u (∥ b)", "relative_intensity": 1, "raman_active": false, "kinetic_energy": "S 86%", "motion": "stretches Ag–S"}]}, "ground_state": {"method": "r²SCAN", "program": "dft", "energy_above_hull_meV_per_atom": 70, "magnetic_order": "none"}, "notes_on_the_results": {"notes": ["The Born charges, as means over directions and each element's atoms, are 0.47 for Ag, 2.80 for Sr, 3.69 for Y, −2.24 for Se and −2.36 for S. A line's dipole needn't follow from the mean Born charges, since their principal values run from 2.35 to 3.42 for Sr, from 2.34 to 4.45 for Y and from −2.77 to −1.82 for S."]}, "run_times": {"this_property": ["r²SCAN DFPT Γ-point phonons, permittivity and Born charges with their ground state (12 atoms, 81 k-points, further k-points of its own for the field's response): 96 s on 16 vCPUs (Intel Xeon)."]}}